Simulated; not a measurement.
{"formula": "Ag2AuGe", "space_group": "C2/c", "property": "Bader charges", "method": {"name": "r²SCAN, with Bader's analysis of the density", "program": "our DFT code", "known_error": "In our tests on over 100 crystals, our DFT code's and VASP's mean charges of an element differed by 0.01 e in the median, and by about 0.3 e at most, in perchlorates, where our DFT code's match a calculation with all the electrons."}, "notes": ["A Bader charge is not an oxidation state: in a salt it's usually smaller, and in an alloy it also counts how the atoms share the space.", "Our own script averages the atoms' charges, and gives any maximum of the density on a bond between two like atoms of a non-metal or metalloid to those atoms.", "Electrons between the atoms, as in an electride, count as an atom's unless the density has a maximum there.", "The values leave out spin–orbit coupling."], "values": {"mean_charges_e": {"Ag": 0.1, "Au": -0.47, "Ge": 0.28}, "mean_basin_volumes_Å3": {"Ag": 17.2, "Au": 20.7, "Ge": 16.5}}, "structure": {"cell": {"a": 9.792, "b": 5.163, "c": 5.904, "beta": 106.26}, "sites": [["Ag", "8f", 0.2318, -0.0024, 0.1127], ["Au", "4e", 0, 0.7588, 0.25], ["Ge", "4e", 0, 0.2603, 0.25]], "relaxed_in": "r²SCAN", "starting_structure": "a calculated one from the Alexandria database"}, "ground_state": {"method": "r²SCAN", "program": "our DFT code", "energy_above_hull_meV_per_atom": 137, "magnetic_order": "none"}, "run_times": {"this_property": ["Our DFT code, r²SCAN single point with Bader charges (8 atoms, 672 k-points): 19 s on 16 vCPUs (Intel Xeon)."]}}